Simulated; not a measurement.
{"formula": "CaMo(BO3)2", "space_group": "C2/c", "property": "effective masses", "method": {"name": "r²SCAN+U without spin–orbit coupling or phonons, as the bare bands' conductivity masses, averaged over each edge's carriers at 300 K", "program": "The DFT code and BoltzTraP2 26.3.1"}, "notes": ["A carrier's mass is the harmonic mean over directions.", "The distance to the next band is the least at one k-point, among the states within 0.1 eV of the edge.", "The moments are held in their order, which a real crystal may have lost at 300 K. Another order, even of nearly the same energy, can halve or double a heavy mass.", "Values are capped at 50 mₑ. A heavier mass is only rough, and the interpolation's noise can make it far too light.", "These masses can depend strongly on the U, and with the same U two codes differed by a quarter in one of our tests. Real carriers in such a crystal may hop as small polarons, which are left out.", "Coordinates of k are in the reciprocal axes of the conventional cell.", "The remaining notes are on the crystal's structure and ground state.", "The gap in r²SCAN+U may be too narrow, but a U on Mo or W can also open a gap in a crystal that is really a metal.", "r²SCAN+U can choose the wrong magnetic order, or give one to a crystal that really has none."], "caution": "Some of these results are doubtful; see the notes after them.", "values": {"electron_mass_mₑ": 11, "electron_masses_by_direction_mₑ": {"along c": 4.2, "normal to the bc plane": 43, "along b": "over 50"}, "electron_density_of_states_mass_mₑ": 9.4, "effective_density_of_conduction_states_at_300_K_per_cm3": 7.2e+20, "conduction_bottom_at": "Γ", "distance_to_the_next_conduction_band_of_its_spin_eV": 1.13, "hole_mass_mₑ": 9.8, "hole_masses_by_direction_mₑ": {"at 16° from the normal to the ab plane": 5.1, "along b": 13, "at 16° from a": 33}, "hole_density_of_states_mass_mₑ": 14, "effective_density_of_valence_states_at_300_K_per_cm3": 1.2e+21, "valence_top_at": "near k = (0.51, 0, 0.16)", "distance_to_the_next_valence_band_of_its_spin_eV": 0.07}, "structure": {"cell": {"a": 8.364, "b": 9.18, "c": 6.008, "beta": 105.94}, "sites": [["Ca", "4e", 0, 0.1088, 0.25], ["Mo", "4e", 0, 0.6891, 0.25], ["B", "8f", 0.2141, 0.4091, 0.2181], ["O", "8f", 0.1083, 0.3055, 0.0924], ["O", "8f", 0.1276, 0.1308, 0.658], ["O", "8f", 0.1796, 0.4458, 0.7137]], "relaxed_in": "r²SCAN+U (U = 2.7 eV on Mo)", "starting_structure": "a calculated one from the Alexandria database"}, "ground_state": {"method": "r²SCAN+U", "program": "dft", "energy_above_hull_meV_per_atom": 67, "magnetic_order": "antiferromagnetic"}, "notes_on_the_results": {"notes": ["Electrons, whose edge lies at Γ: 4.15 mₑ along c, 43.3 normal to the bc plane and 54 along b, with a harmonic mean of 10.6. Their density-of-states mass, with all bands and valleys, is 9.42 mₑ. At the edge's own wavevector, the next band of its spin lies 1.19 eV higher. Among the states within 0.1 eV of the edge, that vertical distance falls to about 1.13 eV."], "on_the_method": {"known_error": "We have no test on magnets or on bands as narrow as its electrons' and holes', whose masses depend strongly on the functional and the U, and whose real carriers often hop as small polarons."}}, "run_times": {"this_property": ["r²SCAN+U single point with band energies, 5 runs (20 atoms, 192 k-points, spin-polarised): from 29 s (bands at 1 k-point) to 2.3 min (bands at 320 k-points) on 16 vCPUs (AMD EPYC), summing to 6.1 min.", "BoltzTraP2, band interpolation and Boltzmann transport (20 atoms, 6 bands, 343 irreducible k-points): 6 s on 4 vCPUs (AMD EPYC).", "Together these used 97 vCPU-minutes."]}}